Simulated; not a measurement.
{"formula": "LiYP4O12", "space_group": "C2/c", "property": "shifts of the vibrations at Γ with pressure", "method": {"name": "harmonic modes at Γ, from force constants by perturbation theory in r²SCAN, in cells with 2% less and more volume, with the shape and atoms relaxed", "program": "The DFT code, with our own scripts for the modes and their slopes", "known_error": "In our tests on 14 insulators without moments, half of 62 measured slopes, all under 10 cm⁻¹ per GPa, were met within 0.4, and nine in ten within 1.1."}, "notes": ["A Grüneisen parameter is −d ln ν/d ln V, and a slope is that times the frequency over the bulk modulus, both at zero pressure and 0 K.", "In our tests, two codes' Grüneisen parameters differed by up to 0.15 for lines above 170 cm⁻¹, and mostly by up to 0.4 for those from 90 to 150, and none under 90 was compared. For a line near 90 cm⁻¹ that pressure softens fast, they were −5.9 and −4.4.", "Polar modes are taken at their transverse frequencies.", "The cell's angles change too, so the axes' changes needn't add up to the volume's.", "The remaining notes are on the crystal's structure and ground state.", "The gap in r²SCAN is typically 20 to 30% too narrow, by our tests."], "values": {"highest_mode_slope_cm-1_per_GPa": 4.0, "highest_mode_gruneisen_parameter": 0.18, "least_gruneisen_parameter_of_modes_from_50_cm-1": -0.1, "modes": [{"frequency_cm-1": 82, "symmetry": "Bg", "allowed_in": "Raman", "gruneisen_parameter": 0.9, "slope_cm-1_per_GPa": 1.3, "kinetic_energy_and_motion": "Y 41%, O 40%, P 18%"}, {"frequency_cm-1": 83, "symmetry": "Ag", "allowed_in": "Raman", "gruneisen_parameter": 0.3, "slope_cm-1_per_GPa": 0.5, "kinetic_energy_and_motion": "O 53%, P 29%, Y 17%"}, {"frequency_cm-1": 94, "symmetry": "Bg", "allowed_in": "Raman", "gruneisen_parameter": 0.7, "slope_cm-1_per_GPa": 1.1, "kinetic_energy_and_motion": "O 71%, P 25%"}, {"frequency_cm-1": 102, "symmetry": "Bu", "allowed_in": "infrared", "gruneisen_parameter": 1.1, "slope_cm-1_per_GPa": 1.9, "kinetic_energy_and_motion": "O 82%"}, {"frequency_cm-1": 121, "symmetry": "Ag", "allowed_in": "Raman", "gruneisen_parameter": 1.6, "slope_cm-1_per_GPa": 3.2, "kinetic_energy_and_motion": "O 75%, P 24%"}, {"frequency_cm-1": 122, "symmetry": "Bg", "allowed_in": "Raman", "gruneisen_parameter": -0.1, "slope_cm-1_per_GPa": -0.2, "kinetic_energy_and_motion": "O 81%"}, {"frequency_cm-1": 128, "symmetry": "Bg", "allowed_in": "Raman", "gruneisen_parameter": 2.0, "slope_cm-1_per_GPa": 4.4, "kinetic_energy_and_motion": "O 60%, P 22%, Y 18%"}, {"frequency_cm-1": 133, "symmetry": "Au", "allowed_in": "infrared", "gruneisen_parameter": 1.1, "slope_cm-1_per_GPa": 2.5, "kinetic_energy_and_motion": "O 71%, P 21%"}, {"frequency_cm-1": 136, "symmetry": "Bu", "allowed_in": "infrared", "gruneisen_parameter": 1.7, "slope_cm-1_per_GPa": 3.9, "kinetic_energy_and_motion": "O 81%"}, {"frequency_cm-1": 139, "symmetry": "Bg", "allowed_in": "Raman", "gruneisen_parameter": 0.5, "slope_cm-1_per_GPa": 1.3, "kinetic_energy_and_motion": "O 54%, P 24%, Y 20%"}, {"frequency_cm-1": 141, "symmetry": "Ag", "allowed_in": "Raman", "gruneisen_parameter": 1.4, "slope_cm-1_per_GPa": 3.5, "kinetic_energy_and_motion": "Y 46%, O 36%, P 16%"}, {"frequency_cm-1": 152, "symmetry": "Bu", "allowed_in": "infrared", "gruneisen_parameter": 1.0, "slope_cm-1_per_GPa": 2.6, "kinetic_energy_and_motion": "O 72%, P 23%"}, {"frequency_cm-1": 152, "symmetry": "Ag", "allowed_in": "Raman", "gruneisen_parameter": 2.2, "slope_cm-1_per_GPa": 5.8, "kinetic_energy_and_motion": "O 67%, Y 19%"}, {"frequency_cm-1": 164, "symmetry": "Au", "allowed_in": "infrared", "gruneisen_parameter": 1.7, "slope_cm-1_per_GPa": 4.8, "kinetic_energy_and_motion": "Y 40%, O 38%, P 23%"}, {"frequency_cm-1": 169, "symmetry": "Au", "allowed_in": "infrared", "gruneisen_parameter": 1.9, "slope_cm-1_per_GPa": 5.4, "kinetic_energy_and_motion": "O 62%, Y 21%, P 17%"}, {"frequency_cm-1": 171, "symmetry": "Bg", "allowed_in": "Raman", "gruneisen_parameter": 1.06, "slope_cm-1_per_GPa": 3.1, "kinetic_energy_and_motion": "O 61%, P 21%, Y 17%"}, {"frequency_cm-1": 181, "symmetry": "Au", "allowed_in": "infrared", "gruneisen_parameter": 0.39, "slope_cm-1_per_GPa": 1.2, "kinetic_energy_and_motion": "O 82%, P 16%"}, {"frequency_cm-1": 188, "symmetry": "Bu", "allowed_in": "infrared", "gruneisen_parameter": 0.48, "slope_cm-1_per_GPa": 1.5, "kinetic_energy_and_motion": "O 46%, Y 44%"}, {"frequency_cm-1": 192, "symmetry": "Ag", "allowed_in": "Raman", "gruneisen_parameter": 1.18, "slope_cm-1_per_GPa": 3.9, "kinetic_energy_and_motion": "O 63%, P 33%"}, {"frequency_cm-1": 199, "symmetry": "Bg", "allowed_in": "Raman", "gruneisen_parameter": 1.06, "slope_cm-1_per_GPa": 3.6, "kinetic_energy_and_motion": "Y 43%, O 42%"}, {"frequency_cm-1": 200, "symmetry": "Bu", "allowed_in": "infrared", "gruneisen_parameter": 0.96, "slope_cm-1_per_GPa": 3.3, "kinetic_energy_and_motion": "Y 56%, O 33%"}, {"frequency_cm-1": 201, "symmetry": "Au", "allowed_in": "infrared", "gruneisen_parameter": 1.16, "slope_cm-1_per_GPa": 3.9, "kinetic_energy_and_motion": "O 77%, P 20%"}, {"frequency_cm-1": 202, "symmetry": "Ag", "allowed_in": "Raman", "gruneisen_parameter": 1.82, "slope_cm-1_per_GPa": 6.2, "kinetic_energy_and_motion": "O 78%"}, {"frequency_cm-1": 205, "symmetry": "Bu", "allowed_in": "infrared", "gruneisen_parameter": 0.39, "slope_cm-1_per_GPa": 1.3, "kinetic_energy_and_motion": "O 62%, Y 23%"}, {"frequency_cm-1": 225, "symmetry": "Ag", "allowed_in": "Raman", "gruneisen_parameter": 0.5, "slope_cm-1_per_GPa": 1.9, "kinetic_energy_and_motion": "O 87%"}, {"frequency_cm-1": 227, "symmetry": "Au", "allowed_in": "infrared", "gruneisen_parameter": 0.77, "slope_cm-1_per_GPa": 3.0, "kinetic_energy_and_motion": "O 86%"}, {"frequency_cm-1": 229, "symmetry": "Bg", "allowed_in": "Raman", "gruneisen_parameter": 0.46, "slope_cm-1_per_GPa": 1.8, "kinetic_energy_and_motion": "O 58%, Y 29%"}, {"frequency_cm-1": 266, "symmetry": "Bg", "allowed_in": "Raman", "gruneisen_parameter": 0.95, "slope_cm-1_per_GPa": 4.3, "kinetic_energy_and_motion": "O 73%"}, {"frequency_cm-1": 283, "symmetry": "Bu", "allowed_in": "infrared", "gruneisen_parameter": 0.95, "slope_cm-1_per_GPa": 4.6, "kinetic_energy_and_motion": "O 73%"}, {"frequency_cm-1": 284, "symmetry": "Ag", "allowed_in": "Raman", "gruneisen_parameter": 0.64, "slope_cm-1_per_GPa": 3.1, "kinetic_energy_and_motion": "O 88%"}, {"frequency_cm-1": 287, "symmetry": "Au", "allowed_in": "infrared", "gruneisen_parameter": 0.59, "slope_cm-1_per_GPa": 2.9, "kinetic_energy_and_motion": "O 88%"}, {"frequency_cm-1": 308, "symmetry": "Bu", "allowed_in": "infrared", "gruneisen_parameter": 0.32, "slope_cm-1_per_GPa": 1.7, "kinetic_energy_and_motion": "O 84%"}, {"frequency_cm-1": 312, "symmetry": "Bg", "allowed_in": "Raman", "gruneisen_parameter": 0.82, "slope_cm-1_per_GPa": 4.3, "kinetic_energy_and_motion": "O 69%, Li 25%"}, {"frequency_cm-1": 316, "symmetry": "Bg", "allowed_in": "Raman", "gruneisen_parameter": 0.54, "slope_cm-1_per_GPa": 2.9, "kinetic_energy_and_motion": "O 77%"}, {"frequency_cm-1": 320, "symmetry": "Ag", "allowed_in": "Raman", "gruneisen_parameter": 0.46, "slope_cm-1_per_GPa": 2.5, "kinetic_energy_and_motion": "O 83%"}, {"frequency_cm-1": 324, "symmetry": "Au", "allowed_in": "infrared", "gruneisen_parameter": 0.12, "slope_cm-1_per_GPa": 0.7, "kinetic_energy_and_motion": "O 94%"}, {"frequency_cm-1": 337, "symmetry": "Bu", "allowed_in": "infrared", "gruneisen_parameter": 0.48, "slope_cm-1_per_GPa": 2.8, "kinetic_energy_and_motion": "O 59%, Li 29%"}, {"frequency_cm-1": 337, "symmetry": "Au", "allowed_in": "infrared", "gruneisen_parameter": 0.62, "slope_cm-1_per_GPa": 3.5, "kinetic_energy_and_motion": "O 74%, Li 15%"}, {"frequency_cm-1": 337, "symmetry": "Ag", "allowed_in": "Raman", "gruneisen_parameter": 0.31, "slope_cm-1_per_GPa": 1.8, "kinetic_energy_and_motion": "O 88%"}, {"frequency_cm-1": 345, "symmetry": "Bu", "allowed_in": "infrared", "gruneisen_parameter": 0.59, "slope_cm-1_per_GPa": 3.5, "kinetic_energy_and_motion": "O 75%, Li 15%"}, {"frequency_cm-1": 359, "symmetry": "Bg", "allowed_in": "Raman", "gruneisen_parameter": 1.13, "slope_cm-1_per_GPa": 6.9, "kinetic_energy_and_motion": "O 47%, Li 40%"}, {"frequency_cm-1": 359, "symmetry": "Au", "allowed_in": "infrared", "gruneisen_parameter": 0.37, "slope_cm-1_per_GPa": 2.3, "kinetic_energy_and_motion": "O 80%"}, {"frequency_cm-1": 385, "symmetry": "Ag", "allowed_in": "Raman", "gruneisen_parameter": 0.45, "slope_cm-1_per_GPa": 3.0, "kinetic_energy_and_motion": "O 80%, P 20%"}, {"frequency_cm-1": 386, "symmetry": "Au", "allowed_in": "infrared", "gruneisen_parameter": 0.5, "slope_cm-1_per_GPa": 3.3, "kinetic_energy_and_motion": "O 84%"}, {"frequency_cm-1": 389, "symmetry": "Bu", "allowed_in": "infrared", "gruneisen_parameter": 1.25, "slope_cm-1_per_GPa": 8.2, "kinetic_energy_and_motion": "Li 56%, O 40%"}, {"frequency_cm-1": 389, "symmetry": "Bg", "allowed_in": "Raman", "gruneisen_parameter": 0.85, "slope_cm-1_per_GPa": 5.6, "kinetic_energy_and_motion": "O 57%, Li 39%"}, {"frequency_cm-1": 394, "symmetry": "Bu", "allowed_in": "infrared", "gruneisen_parameter": 0.81, "slope_cm-1_per_GPa": 5.4, "kinetic_energy_and_motion": "O 63%, Li 23%"}, {"frequency_cm-1": 400, "symmetry": "Bg", "allowed_in": "Raman", "gruneisen_parameter": 0.82, "slope_cm-1_per_GPa": 5.6, "kinetic_energy_and_motion": "O 68%, Li 20%"}, {"frequency_cm-1": 402, "symmetry": "Ag", "allowed_in": "Raman", "gruneisen_parameter": 0.89, "slope_cm-1_per_GPa": 6.1, "kinetic_energy_and_motion": "O 85%"}, {"frequency_cm-1": 414, "symmetry": "Ag", "allowed_in": "Raman", "gruneisen_parameter": 0.57, "slope_cm-1_per_GPa": 4.0, "kinetic_energy_and_motion": "O 69%, P 16%"}, {"frequency_cm-1": 427, "symmetry": "Bu", "allowed_in": "infrared", "gruneisen_parameter": 0.87, "slope_cm-1_per_GPa": 6.3, "kinetic_energy_and_motion": "O 81%"}, {"frequency_cm-1": 433, "symmetry": "Au", "allowed_in": "infrared", "gruneisen_parameter": 0.37, "slope_cm-1_per_GPa": 2.7, "kinetic_energy_and_motion": "O 69%, P 29%"}, {"frequency_cm-1": 435, "symmetry": "Bg", "allowed_in": "Raman", "gruneisen_parameter": 0.45, "slope_cm-1_per_GPa": 3.3, "kinetic_energy_and_motion": "O 94%"}, {"frequency_cm-1": 447, "symmetry": "Bg", "allowed_in": "Raman", "gruneisen_parameter": 0.66, "slope_cm-1_per_GPa": 5.0, "kinetic_energy_and_motion": "O 49%, P 27%, Li 23%"}, {"frequency_cm-1": 451, "symmetry": "Ag", "allowed_in": "Raman", "gruneisen_parameter": 1.13, "slope_cm-1_per_GPa": 8.7, "kinetic_energy_and_motion": "O 54%, Li 28%, P 18%"}, {"frequency_cm-1": 453, "symmetry": "Bu", "allowed_in": "infrared", "gruneisen_parameter": 0.4, "slope_cm-1_per_GPa": 3.1, "kinetic_energy_and_motion": "O 55%, P 30%"}, {"frequency_cm-1": 464, "symmetry": "Au", "allowed_in": "infrared", "gruneisen_parameter": 1.29, "slope_cm-1_per_GPa": 10.2, "kinetic_energy_and_motion": "O 45%, Li 42%"}, {"frequency_cm-1": 472, "symmetry": "Au", "allowed_in": "infrared", "gruneisen_parameter": 0.44, "slope_cm-1_per_GPa": 3.5, "kinetic_energy_and_motion": "O 68%, P 30%"}, {"frequency_cm-1": 476, "symmetry": "Ag", "allowed_in": "Raman", "gruneisen_parameter": 0.28, "slope_cm-1_per_GPa": 2.2, "kinetic_energy_and_motion": "O 58%, P 38%"}, {"frequency_cm-1": 499, "symmetry": "Bu", "allowed_in": "infrared", "gruneisen_parameter": 0.25, "slope_cm-1_per_GPa": 2.2, "kinetic_energy_and_motion": "O 69%, P 28%"}, {"frequency_cm-1": 506, "symmetry": "Bg", "allowed_in": "Raman", "gruneisen_parameter": 0.19, "slope_cm-1_per_GPa": 1.7, "kinetic_energy_and_motion": "O 60%, P 36%"}, {"frequency_cm-1": 507, "symmetry": "Bu", "allowed_in": "infrared", "gruneisen_parameter": 0.24, "slope_cm-1_per_GPa": 2.0, "kinetic_energy_and_motion": "O 58%, P 34%"}, {"frequency_cm-1": 510, "symmetry": "Au", "allowed_in": "infrared", "gruneisen_parameter": 0.8, "slope_cm-1_per_GPa": 6.9, "kinetic_energy_and_motion": "O 56%, P 25%, Li 19%"}, {"frequency_cm-1": 525, "symmetry": "Bg", "allowed_in": "Raman", "gruneisen_parameter": 0.58, "slope_cm-1_per_GPa": 5.2, "kinetic_energy_and_motion": "O 91%"}, {"frequency_cm-1": 526, "symmetry": "Ag", "allowed_in": "Raman", "gruneisen_parameter": 0.77, "slope_cm-1_per_GPa": 6.9, "kinetic_energy_and_motion": "O 56%, P 24%, Li 19%"}, {"frequency_cm-1": 541, "symmetry": "Bu", "allowed_in": "infrared", "gruneisen_parameter": 0.63, "slope_cm-1_per_GPa": 5.8, "kinetic_energy_and_motion": "O 87%"}, {"frequency_cm-1": 567, "symmetry": "Bg", "allowed_in": "Raman", "gruneisen_parameter": 0.29, "slope_cm-1_per_GPa": 2.8, "kinetic_energy_and_motion": "O 64%, P 26%"}, {"frequency_cm-1": 574, "symmetry": "Au", "allowed_in": "infrared", "gruneisen_parameter": 0.26, "slope_cm-1_per_GPa": 2.5, "kinetic_energy_and_motion": "O 70%, P 29%"}, {"frequency_cm-1": 577, "symmetry": "Ag", "allowed_in": "Raman", "gruneisen_parameter": 0.32, "slope_cm-1_per_GPa": 3.2, "kinetic_energy_and_motion": "O 71%, P 26%"}, {"frequency_cm-1": 590, "symmetry": "Ag", "allowed_in": "Raman", "gruneisen_parameter": 0.67, "slope_cm-1_per_GPa": 6.7, "kinetic_energy_and_motion": "O 82%, P 16%"}, {"frequency_cm-1": 594, "symmetry": "Bu", "allowed_in": "infrared", "gruneisen_parameter": 0.18, "slope_cm-1_per_GPa": 1.8, "kinetic_energy_and_motion": "O 67%, P 30%"}, {"frequency_cm-1": 596, "symmetry": "Au", "allowed_in": "infrared", "gruneisen_parameter": 0.65, "slope_cm-1_per_GPa": 6.6, "kinetic_energy_and_motion": "O 80%, P 17%"}, {"frequency_cm-1": 598, "symmetry": "Bg", "allowed_in": "Raman", "gruneisen_parameter": 0.17, "slope_cm-1_per_GPa": 1.7, "kinetic_energy_and_motion": "O 68%, P 30%"}, {"frequency_cm-1": 680, "symmetry": "Au", "allowed_in": "infrared", "gruneisen_parameter": 0.53, "slope_cm-1_per_GPa": 6.2, "kinetic_energy_and_motion": "O 63%, P 37%"}, {"frequency_cm-1": 696, "symmetry": "Ag", "allowed_in": "Raman", "gruneisen_parameter": 0.49, "slope_cm-1_per_GPa": 5.8, "kinetic_energy_and_motion": "O 64%, P 36%"}, {"frequency_cm-1": 720, "symmetry": "Bg", "allowed_in": "Raman", "gruneisen_parameter": 0.53, "slope_cm-1_per_GPa": 6.5, "kinetic_energy_and_motion": "P 56%, O 44%"}, {"frequency_cm-1": 725, "symmetry": "Bu", "allowed_in": "infrared", "gruneisen_parameter": 0.64, "slope_cm-1_per_GPa": 7.9, "kinetic_energy_and_motion": "P 53%, O 47%"}, {"frequency_cm-1": 753, "symmetry": "Bu", "allowed_in": "infrared", "gruneisen_parameter": 0.35, "slope_cm-1_per_GPa": 4.5, "kinetic_energy_and_motion": "O 52%, P 47%"}, {"frequency_cm-1": 770, "symmetry": "Bg", "allowed_in": "Raman", "gruneisen_parameter": 0.48, "slope_cm-1_per_GPa": 6.3, "kinetic_energy_and_motion": "O 57%, P 42%"}, {"frequency_cm-1": 797, "symmetry": "Ag", "allowed_in": "Raman", "gruneisen_parameter": 0.41, "slope_cm-1_per_GPa": 5.5, "kinetic_energy_and_motion": "P 75%, O 25%; stretches P–O"}, {"frequency_cm-1": 808, "symmetry": "Au", "allowed_in": "infrared", "gruneisen_parameter": 0.45, "slope_cm-1_per_GPa": 6.2, "kinetic_energy_and_motion": "P 72%, O 28%; stretches P–O"}, {"frequency_cm-1": 918, "symmetry": "Ag", "allowed_in": "Raman", "gruneisen_parameter": 0.23, "slope_cm-1_per_GPa": 3.6, "kinetic_energy_and_motion": "O 86%; stretches P–O"}, {"frequency_cm-1": 918, "symmetry": "Au", "allowed_in": "infrared", "gruneisen_parameter": 0.23, "slope_cm-1_per_GPa": 3.5, "kinetic_energy_and_motion": "O 87%; stretches P–O"}, {"frequency_cm-1": 1002, "symmetry": "Bu", "allowed_in": "infrared", "gruneisen_parameter": 0.16, "slope_cm-1_per_GPa": 2.7, "kinetic_energy_and_motion": "O 78%, P 21%; stretches P–O"}, {"frequency_cm-1": 1007, "symmetry": "Bg", "allowed_in": "Raman", "gruneisen_parameter": 0.19, "slope_cm-1_per_GPa": 3.2, "kinetic_energy_and_motion": "O 79%, P 21%; stretches P–O"}, {"frequency_cm-1": 1037, "symmetry": "Bu", "allowed_in": "infrared", "gruneisen_parameter": 0.13, "slope_cm-1_per_GPa": 2.3, "kinetic_energy_and_motion": "O 77%, P 23%; stretches P–O"}, {"frequency_cm-1": 1050, "symmetry": "Bg", "allowed_in": "Raman", "gruneisen_parameter": 0.1, "slope_cm-1_per_GPa": 1.8, "kinetic_energy_and_motion": "O 72%, P 27%; stretches P–O"}, {"frequency_cm-1": 1069, "symmetry": "Au", "allowed_in": "infrared", "gruneisen_parameter": 0.22, "slope_cm-1_per_GPa": 4.0, "kinetic_energy_and_motion": "O 94%; stretches P–O"}, {"frequency_cm-1": 1070, "symmetry": "Ag", "allowed_in": "Raman", "gruneisen_parameter": 0.16, "slope_cm-1_per_GPa": 2.9, "kinetic_energy_and_motion": "O 97%; stretches P–O"}, {"frequency_cm-1": 1078, "symmetry": "Au", "allowed_in": "infrared", "gruneisen_parameter": 0.14, "slope_cm-1_per_GPa": 2.5, "kinetic_energy_and_motion": "O 76%, P 24%; stretches P–O"}, {"frequency_cm-1": 1086, "symmetry": "Ag", "allowed_in": "Raman", "gruneisen_parameter": 0.16, "slope_cm-1_per_GPa": 3.0, "kinetic_energy_and_motion": "O 72%, P 28%; stretches P–O"}, {"frequency_cm-1": 1101, "symmetry": "Bg", "allowed_in": "Raman", "gruneisen_parameter": 0.16, "slope_cm-1_per_GPa": 3.0, "kinetic_energy_and_motion": "O 78%, P 22%; stretches P–O"}, {"frequency_cm-1": 1106, "symmetry": "Bu", "allowed_in": "infrared", "gruneisen_parameter": 0.18, "slope_cm-1_per_GPa": 3.3, "kinetic_energy_and_motion": "O 78%, P 22%; stretches P–O"}, {"frequency_cm-1": 1121, "symmetry": "Bu", "allowed_in": "infrared", "gruneisen_parameter": 0.2, "slope_cm-1_per_GPa": 3.9, "kinetic_energy_and_motion": "O 79%, P 21%; stretches P–O"}, {"frequency_cm-1": 1128, "symmetry": "Bg", "allowed_in": "Raman", "gruneisen_parameter": 0.24, "slope_cm-1_per_GPa": 4.6, "kinetic_energy_and_motion": "O 77%, P 23%; stretches P–O"}, {"frequency_cm-1": 1160, "symmetry": "Au", "allowed_in": "infrared", "gruneisen_parameter": 0.2, "slope_cm-1_per_GPa": 4.0, "kinetic_energy_and_motion": "O 71%, P 29%; stretches P–O"}, {"frequency_cm-1": 1178, "symmetry": "Ag", "allowed_in": "Raman", "gruneisen_parameter": 0.23, "slope_cm-1_per_GPa": 4.7, "kinetic_energy_and_motion": "O 69%, P 31%; stretches P–O"}, {"frequency_cm-1": 1217, "symmetry": "Bg", "allowed_in": "Raman", "gruneisen_parameter": 0.22, "slope_cm-1_per_GPa": 4.5, "kinetic_energy_and_motion": "O 56%, P 44%; stretches P–O"}, {"frequency_cm-1": 1221, "symmetry": "Bu", "allowed_in": "infrared", "gruneisen_parameter": 0.23, "slope_cm-1_per_GPa": 4.8, "kinetic_energy_and_motion": "O 56%, P 44%; stretches P–O"}, {"frequency_cm-1": 1226, "symmetry": "Ag", "allowed_in": "Raman", "gruneisen_parameter": 0.24, "slope_cm-1_per_GPa": 5.0, "kinetic_energy_and_motion": "O 57%, P 43%; stretches P–O"}, {"frequency_cm-1": 1243, "symmetry": "Bu", "allowed_in": "infrared", "gruneisen_parameter": 0.22, "slope_cm-1_per_GPa": 4.6, "kinetic_energy_and_motion": "O 53%, P 47%; stretches P–O"}, {"frequency_cm-1": 1245, "symmetry": "Ag", "allowed_in": "Raman", "gruneisen_parameter": 0.27, "slope_cm-1_per_GPa": 5.8, "kinetic_energy_and_motion": "O 55%, P 45%; stretches P–O"}, {"frequency_cm-1": 1246, "symmetry": "Au", "allowed_in": "infrared", "gruneisen_parameter": 0.25, "slope_cm-1_per_GPa": 5.2, "kinetic_energy_and_motion": "O 55%, P 45%; stretches P–O"}, {"frequency_cm-1": 1258, "symmetry": "Bg", "allowed_in": "Raman", "gruneisen_parameter": 0.24, "slope_cm-1_per_GPa": 5.2, "kinetic_energy_and_motion": "O 54%, P 46%; stretches P–O"}, {"frequency_cm-1": 1323, "symmetry": "Au", "allowed_in": "infrared", "gruneisen_parameter": 0.18, "slope_cm-1_per_GPa": 4.0, "kinetic_energy_and_motion": "O 56%, P 44%; stretches P–O"}], "bulk_modulus_GPa": 59, "percent_change_of_axes_for_1_percent_of_volume": {"a": 0.26, "b": 0.32, "c": 0.47}}, "structure": {"cell": {"a": 16.26, "b": 7.025, "c": 9.581, "beta": 126.13}, "sites": [["Li", "4e", 0, 0.2065, 0.25], ["Y", "4e", 0, 0.7028, 0.25], ["P", "8f", 0.1372, 0.0531, 0.615], ["P", "8f", 0.1461, 0.3489, 0.1953], ["O", "8f", 0.0646, 0.0038, 0.4271], ["O", "8f", 0.0703, 0.4149, 0.2244], ["O", "8f", 0.1129, 0.2171, 0.683], ["O", "8f", 0.1279, 0.3833, 0.0261], ["O", "8f", 0.1567, 0.1245, 0.2338], ["O", "8f", 0.2449, 0.0792, 0.6477]], "relaxed_in": "r²SCAN", "starting_structure": "a calculated one from the Materials Project"}, "ground_state": {"method": "r²SCAN", "program": "dft", "energy_above_hull_meV_per_atom": 0, "magnetic_order": "none"}, "notes_on_the_results": {"notes": ["A separate calculation of its harmonic spectrum, by frozen waves, found no imaginary mode at its own wavevectors."]}, "run_times": {"this_property": ["r²SCAN relaxation in a fixed cell, 9 runs (36 atoms, 96 k-points): from 21 s (2 steps) to 54 s (7 steps) on 16 vCPUs (AMD EPYC), summing to 5.4 min.", "r²SCAN DFPT Γ-point phonons with their ground state, 3 runs (36 atoms, 24 k-points): 65 s to 1.9 min each on 16 vCPUs (Intel Xeon), summing to 4.6 min.", "Together these used 2.6 vCPU-hours."]}}